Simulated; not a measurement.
{"formula": "V8Mo", "space_group": "I4/mmm", "property": "electric field gradients and quadrupole couplings", "method": {"name": "r²SCAN", "program": "dft", "known_error": "In our tests on 74 crystals, none a known magnet or with a U, 83 quadrupole couplings lay typically 10% from the measured ones, but small ones can be far off, and in four salts with nearly degenerate d orbitals Fe's Mössbauer splittings were mostly 1.6 to 3 times too large."}, "notes": ["The gradients are for atoms at rest. Vzz is the tensor's principal value of largest size. A coupling is the size of eQVzz/h, for the isotope's tabulated quadrupole moment Q (Stone, IAEA, INDC(NDS)-0833, 2021). A site's number counts its element's sites in the structure's order."], "caution": "Some of these results are doubtful; see the notes after them.", "values": {"sites": {"V1": {"Vzz_1e21_V_per_m2": 0.67, "asymmetry": 0.96, "isotope": "51V", "quadrupole_coupling_size_MHz": 0.846, "highest_NQR_line_MHz": 0.163}, "V2": {"Vzz_1e21_V_per_m2": 0.75, "asymmetry": 0.78, "isotope": "51V", "quadrupole_coupling_size_MHz": 0.948, "highest_NQR_line_MHz": 0.19}, "Mo": {"Vzz_1e21_V_per_m2": 2.44, "asymmetry": 0.47, "isotope": "95Mo", "quadrupole_coupling_size_MHz": 1.3, "highest_NQR_line_MHz": 0.374}}}, "structure": {"cell": {"a": 9.03, "c": 3.006}, "sites": [["V", "8h", 0.3322, 0.3322, 0], ["V", "8i", 0.3365, 0, 0], ["Mo", "2a", 0, 0, 0]], "relaxed_in": "r²SCAN", "starting_structure": "a calculated one from the Alexandria database"}, "ground_state": {"method": "r²SCAN", "program": "dft", "energy_above_hull_meV_per_atom": 14, "magnetic_order": "antiferromagnetic", "kind_of_order_is_decided_in_this_method": false}, "notes_on_the_results": {"notes": ["At V1, a coarser mesh of k-points changes the gradient by 11%.", "At V2, a coarser mesh of k-points changes the gradient by 8%.", "By Löwdin's projections, V1's d orbitals hold 4.01 electrons, and dxy + dx²−y² − (dxz + dyz)/2 − dz² is 0.00, with z along the axis of Vzz; V2's d orbitals hold 4.02 electrons, and dxy + dx²−y² − (dxz + dyz)/2 − dz² is +0.01, with z along the axis of Vzz. These counts move charge from anions to cations, so they compare only between sites with like neighbours, and to about 0.03 electron. A positive imbalance makes Vzz more positive, but uneven p orbitals, which aren't counted, often outweigh it.", "At Mo, a coarser mesh of k-points may change the gradient by up to a quarter, or by 0.04 × 10²¹ V/m² where it is small.", "The gradients are those of the magnetic state, whose order, uneven filling of the orbitals or slight distortion can give a site a gradient or an asymmetry that the structure's symmetry forbids. Where it makes a site's atoms differ, the largest is given. Vzz runs from −0.41 to +0.67 at V1 and from +0.36 to +0.75 at V2. An NQR line leaves out the hyperfine field of that order, which would split it.", "Where the asymmetry is near 1, Vzz's sign and axis say little.", "The remaining notes are on the crystal's structure and ground state.", "The magnetic order is undecided, since the lowest states are too close to rank with confidence. DFT often gives a metal weak moments that the real one lacks, so this one's may not be real.", "In its magnetic order, a distortion strains the crystal by up to 1.0% and shifts atoms by up to 0.01 Å, which is averaged out in the structure that is given."]}, "run_times": {"this_property": ["r²SCAN single point with electric field gradients, 2 runs (18 atoms, spin-polarised): 9.3 min (384 k-points) and 11 min (768 k-points) on 16 vCPUs.", "r²SCAN single point (18 atoms, 384 k-points, spin-polarised): 7.7 min on 16 vCPUs (AMD EPYC).", "Together these used 7.5 vCPU-hours."]}}